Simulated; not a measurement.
{"formula": "Fe3Co3Ga2", "space_group": "Pmmm", "property": "Bader charges", "method": {"name": "r²SCAN, with Bader's analysis of the density", "program": "our DFT code", "known_error": "In our tests on over 100 crystals, our DFT code's and VASP's mean charges of an element differed by 0.01 e in the median, and by about 0.3 e at most, in perchlorates, where our DFT code's match a calculation with all the electrons."}, "notes": ["Sites are numbered by element in the order of the structure's list, and are given only where an element's atoms differ by 0.05 e or more.", "A Bader charge is not an oxidation state: in a salt it's usually smaller, and in an alloy it also counts how the atoms share the space.", "Our own script averages the atoms' charges, and gives any maximum of the density on a bond between two like atoms of a non-metal or metalloid to those atoms.", "Electrons between the atoms, as in an electride, count as an atom's unless the density has a maximum there.", "The remaining notes are on the crystal's structure and ground state.", "r²SCAN puts the magnetic metals Cr, Fe and Co too low in energy beside many of their compounds, so one that has been made can seem unstable, most of all where that element is among its competing phases.", "r²SCAN can give a metal moments that are too large, or that the real one lacks, and can choose the wrong order."], "values": {"mean_charges_e": {"Fe": 0.18, "Co": -0.28, "Ga": 0.15}, "charges_of_unlike_sites_e": {"Fe1": 0.04, "Fe2": 0.26}, "mean_basin_volumes_Å3": {"Fe": 11.3, "Co": 12.0, "Ga": 12.0}}, "structure": {"cell": {"a": 3.953, "b": 3.998, "c": 5.942}, "sites": [["Fe", "1a", 0, 0, 0], ["Fe", "2s", 0.5, 0, 0.2529], ["Co", "1c", 0, 0, 0.5], ["Co", "1f", 0.5, 0.5, 0], ["Co", "1h", 0.5, 0.5, 0.5], ["Ga", "2r", 0, 0.5, 0.2575]], "relaxed_in": "r²SCAN", "starting_structure": "a calculated one from the Alexandria database"}, "ground_state": {"method": "r²SCAN", "program": "our DFT code", "energy_above_hull_meV_per_atom": 61, "magnetic_order": "ferromagnetic"}, "run_times": {"this_property": ["Our DFT code, r²SCAN single point with Bader charges (8 atoms, 972 k-points, spin-polarised): 34 s on 16 vCPUs (AMD EPYC)."]}}